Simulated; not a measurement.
{"material": "amorphous SiO₂/largely crystalline HfO₂ with an oxide layer of 50% Ba and 50% La, at 3.6×10¹⁴ cations/cm²", "family": "thinner and thicker dipole layers between amorphous silica and largely crystalline hafnia", "design": {"dopant": "La", "codopant": "Ba", "share": 50, "cations": 4}, "added_cations_1e14_per_cm2": {"Ba": 1.81, "La": 1.81}, "method": "Learned potentials made this structure. NEP89 quenched the two films, and PET-MAD relaxed them, and then, with every mass set to 25 u, melted the middle of the stack at 5000 K, held it at 3200 K for 4.5 ps, cooled it to 1400 K in 9 ps and then to 100 K, and relaxed it. r²SCAN at 500 eV (PAW, Γ point, dipole correction) then relaxed it for up to 12 steps, towards 0.12 eV/Å. Atoms tagged 0 stayed where the potentials put them, and those tagged 2 moved as one body. The undoped stacks' and crystalline oxides' values were calculated beforehand in the DFT code, with the same PAW files. A threshold shift is the vacuum step of a blank, which is the same stack with a layer of HfO₂, less this stack's. The blank's layer has as many cations as this one. What HSE06 adds to the blank is taken from a blank with eight. No cell was tested for whether bonds still join the silica to the hafnia.", "check_against_measurements": "At this dose the method failed its check. With La, Al and Y, mean shifts from the blank were 0.165 V off, where predicting no shift gives 0.166, though the three came out in the measured order. From the stack with no layer, which wasn't the check's zero, they were 0.05 V off. The measured values were interpolated or scaled from other doses, and the other elements and quantities are unchecked at this one. No measured shift was compared for Ba. Measured with La alone, in other stacks: −55 mV for each 10¹⁴/cm² (Suarez-Segovia et al., IEEE Electron Device Letters), and −0.35 V from a cap of unknown dose (Sato et al., VLSI Symposium 2008).", "limits": "There is no silicon channel, gate metal or fixed charge, and the layer was put at the interface by hand. The potentials have no explicit long-range electrostatics. PET-MAD's energies favour large dipoles more than r²SCAN's do, so it probably exaggerates differences between layers. The slab's free faces can set its gap. The melt's height is fixed by an assumed volume for each oxide, which the added thickness mostly repeats.", "note": "This is one small glass. Its step scatters from glass to glass by 0.6 to 1.2 V, depending on the layer, so only the mean of many is a prediction. A state's shares are as the DFT code divides it among the atoms, and another division would give other shares.", "zero_of_the_shifts": "The blank only adds HfO₂ to HfO₂, which should shift nothing, yet its vacuum step lies 0.21 ± 0.05 V from that of the stack with no layer, for an unknown cause. So the zero of these shifts is unsure by about that much, and those from the blank were mostly more negative than the measured ones.", "threshold_shift_of_all_cells_V": {"mean": -0.642, "standard_error": 0.069, "cells": 128, "mean_from_the_stack_with_no_layer": -0.429}, "r2SCAN": {"vacuum_step_hafnia_less_silica_eV": -1.063, "slab_gap_eV": 3.825, "highest_filled_state_shares": {"O": 0.94, "Si": 0.04, "Hf": 0.0, "La": 0.0, "Ba": 0.02}, "lowest_empty_state_shares": {"O": 0.39, "Si": 0.0, "Hf": 0.61, "La": 0.0, "Ba": 0.0}, "threshold_shift_V": -0.207, "largest_force_left_eV_per_angstrom": 0.106, "dopants": {"Ba": {"effective_coordination_number": 6.19, "oxygen_bond_angstrom": 2.756, "share_of_its_oxygens_on_Si": 0.71, "share_of_its_oxygens_on_Hf": 0.5}, "La": {"effective_coordination_number": 5.25, "oxygen_bond_angstrom": 2.397, "share_of_its_oxygens_on_Si": 0.27, "share_of_its_oxygens_on_Hf": 0.73}}, "Si_O_Si_bridges": 42, "oxygens_on_one_Si": 12, "O_O_bonds": 0}, "structure_from_the_learned_potentials": {"cell_angstrom": [10.5, 10.5, 28.0], "elements": "O O Si Si O O O O O Si O O O Si Si Si O O Si O Si O O Si O Si O Si O O O O O O O Si Si O Si O Si Si Si O O O Si Si O Si O O O O Si O O Si O O O O O O Si O O O O O Si O Hf O O O O Hf Hf Hf O O O O O Hf O Hf O Hf O O O O Hf Hf O O Hf O O O Hf Hf Hf O O O O Hf O O Hf O O Hf Hf O O O O O O O O Hf O Hf O O O O Hf O O O Hf Hf O Hf O O Hf O La Ba O Ba O O O O La", "tags": "010111000101001111101011001110110110000000100001010000011011101101010011221212221111212121112222121211121222112221121122122111121112122122211212111111111", "positions_angstrom": [[4.548, 9.423, 6.376], [9.791, 3.471, 9.48], [1.286, 8.733, 8.985], [0.654, 2.641, 9.783], [2.683, 3.584, 14.995], [3.261, 0.907, 10.637], [8.358, 1.677, 8.546], [8.595, 7.397, 7.84], [8.01, 4.345, 7.651], [4.493, 6.427, 10.38], [7.079, 8.586, 5.886], [0.702, 1.604, 11.04], [4.397, 6.359, 8.763], [4.321, 5.8, 7.266], [6.98, 6.03, 15.792], [4.498, 0.498, 14.07], [8.764, 8.901, 10.0], [6.864, 3.494, 12.367], [7.794, 4.04, 13.603], [0.946, 1.65, 8.528], [9.306, 7.552, 9.375], [2.76, 8.645, 8.298], [5.866, 1.144, 9.778], [3.378, 3.4, 13.58], [8.089, 6.135, 5.66], [7.242, 4.876, 6.307], [0.325, 8.792, 16.162], [4.341, 1.832, 9.881], [5.584, 6.574, 16.364], [6.336, 0.711, 5.404], [4.654, 7.88, 10.999], [3.095, 5.852, 11.067], [6.229, 2.314, 7.444], [8.169, 7.038, 15.478], [2.148, 3.697, 12.53], [0.662, 1.818, 6.918], [0.393, 9.435, 6.31], [3.767, 2.085, 8.378], [6.037, 2.273, 5.846], [2.039, 2.406, 6.342], [8.977, 3.139, 8.115], [6.831, 1.205, 8.444], [1.81, 0.387, 11.226], [0.237, 0.528, 6.011], [6.647, 10.227, 7.823], [4.456, 2.57, 5.705], [3.451, 2.866, 6.961], [9.65, 6.2, 12.108], [1.895, 8.942, 5.869], [1.9, 4.793, 11.348], [9.952, 2.892, 6.832], [6.951, 3.549, 5.334], [3.434, 4.455, 7.243], [9.718, 8.455, 5.717], [8.378, 7.651, 6.252], [4.658, 3.144, 10.764], [1.701, 3.856, 10.035], [3.227, 8.516, 6.724], [9.658, 7.492, 13.106], [0.709, 5.751, 11.858], [1.767, 10.421, 12.742], [3.613, 6.975, 6.396], [6.875, 4.984, 14.553], [5.704, 5.471, 10.945], [6.135, 9.835, 6.326], [9.003, 6.421, 10.607], [0.512, 7.299, 9.162], [8.975, 4.909, 12.892], [0.296, 9.447, 7.924], [5.799, 5.492, 6.7], [5.48, 4.108, 11.789], [1.477, 9.522, 10.378], [1.568, 0.159, 21.136], [5.403, 8.913, 20.657], [6.749, 1.985, 16.859], [0.2, 0.162, 22.609], [4.056, 6.855, 18.676], [9.406, 1.908, 22.236], [1.568, 7.159, 21.135], [9.406, 8.907, 22.239], [1.286, 7.2, 19.066], [9.013, 10.356, 14.112], [6.896, 0.193, 19.045], [1.448, 1.834, 16.793], [5.448, 7.162, 22.615], [9.352, 8.532, 14.913], [8.26, 0.158, 22.664], [5.61, 5.526, 18.408], [2.68, 1.909, 20.852], [8.37, 3.294, 16.941], [1.41, 3.583, 18.89], [7.464, 5.152, 17.13], [0.201, 7.161, 22.609], [8.26, 3.659, 22.663], [4.153, 8.907, 22.24], [6.817, 7.159, 21.141], [3.903, 2.281, 17.416], [0.153, 5.414, 20.652], [0.592, 8.806, 18.201], [7.928, 1.909, 20.852], [6.058, 0.734, 14.441], [9.263, 8.034, 18.287], [5.544, 1.792, 18.493], [1.568, 3.659, 21.135], [4.302, 8.798, 18.884], [8.26, 7.158, 22.666], [5.449, 0.16, 22.613], [7.929, 5.41, 20.852], [3.546, 0.206, 15.359], [2.885, 0.511, 17.183], [7.931, 8.908, 20.853], [5.449, 3.66, 22.615], [4.152, 5.408, 22.241], [1.721, 5.744, 16.833], [10.298, 3.863, 16.659], [4.153, 1.907, 22.242], [7.741, 0.769, 15.425], [6.739, 7.179, 19.039], [0.154, 8.913, 20.652], [5.402, 5.413, 20.658], [2.717, 8.85, 17.483], [0.2, 3.66, 22.607], [3.008, 3.66, 22.663], [1.124, 0.208, 18.811], [6.206, 3.646, 19.007], [0.099, 2.07, 18.395], [4.018, 0.317, 18.886], [6.818, 0.158, 21.141], [7.947, 9.489, 16.293], [9.03, 3.327, 18.798], [3.904, 1.884, 13.399], [3.008, 0.158, 22.664], [3.369, 6.814, 16.591], [0.153, 1.914, 20.65], [2.682, 8.909, 20.849], [9.286, 1.394, 16.857], [9.404, 5.408, 22.237], [6.817, 3.659, 21.141], [5.402, 1.914, 20.657], [2.384, 3.8, 16.976], [4.079, 4.836, 17.239], [3.007, 7.158, 22.662], [7.426, 8.936, 18.16], [2.68, 5.409, 20.85], [2.908, 8.226, 12.778], [6.785, 9.33, 11.409], [8.346, 2.839, 14.587], [0.501, 1.778, 14.282], [5.547, 9.019, 17.467], [4.535, 9.781, 13.022], [4.549, 4.405, 13.092], [3.189, 7.285, 14.719], [10.194, 5.613, 18.322]]}, "structure_after_r2SCAN": {"cell_angstrom": [10.5, 10.5, 28.0], "elements": "O O Si Si O O O O O Si O O O Si Si Si O O Si O Si O O Si O Si O Si O O O O O O O Si Si O Si O Si Si Si O O O Si Si O Si O O O O Si O O Si O O O O O O Si O O O O O Si O Hf O O O O Hf Hf Hf O O O O O Hf O Hf O Hf O O O O Hf Hf O O Hf O O O Hf Hf Hf O O O O Hf O O Hf O O Hf Hf O O O O O O O O Hf O Hf O O O O Hf O O O Hf Hf O Hf O O Hf O La Ba O Ba O O O O La", "tags": "010111000101001111101011001110110110000000100001010000011011101101010011221212221111212121112222121211121222112221121122122111121112122122211212111111111", "positions_angstrom": [[4.548, 9.423, 6.376], [9.806, 3.484, 9.468], [1.286, 8.733, 8.985], [0.68, 2.67, 9.753], [2.88, 3.528, 14.775], [3.258, 0.972, 10.617], [8.358, 1.677, 8.546], [8.595, 7.397, 7.84], [8.01, 4.345, 7.651], [4.631, 6.451, 10.344], [7.079, 8.586, 5.886], [0.717, 1.66, 11.032], [4.397, 6.359, 8.763], [4.321, 5.8, 7.266], [7.18, 6.079, 15.474], [4.716, 0.486, 13.814], [8.823, 8.893, 10.006], [7.045, 3.472, 12.121], [7.952, 4.023, 13.374], [0.946, 1.65, 8.528], [9.315, 7.544, 9.356], [2.76, 8.645, 8.298], [5.872, 1.128, 9.775], [3.594, 3.38, 13.375], [8.089, 6.135, 5.66], [7.242, 4.876, 6.307], [0.591, 8.816, 15.859], [4.367, 1.845, 9.859], [5.779, 6.59, 16.059], [6.336, 0.711, 5.404], [4.778, 7.902, 10.941], [3.252, 5.837, 11.016], [6.229, 2.314, 7.444], [8.33, 7.117, 15.149], [2.344, 3.662, 12.35], [0.662, 1.818, 6.918], [0.393, 9.435, 6.31], [3.767, 2.085, 8.378], [6.037, 2.273, 5.846], [2.039, 2.406, 6.342], [8.977, 3.139, 8.115], [6.831, 1.205, 8.444], [1.822, 0.431, 11.203], [0.237, 0.528, 6.011], [6.647, 10.227, 7.823], [4.456, 2.57, 5.705], [3.451, 2.866, 6.961], [9.808, 6.159, 11.958], [1.895, 8.942, 5.869], [2.056, 4.777, 11.203], [9.952, 2.892, 6.832], [6.951, 3.549, 5.334], [3.434, 4.455, 7.243], [9.718, 8.455, 5.717], [8.378, 7.651, 6.252], [4.748, 3.212, 10.624], [1.776, 3.858, 9.896], [3.227, 8.516, 6.724], [9.897, 7.475, 12.904], [0.853, 5.716, 11.679], [1.823, 10.483, 12.72], [3.613, 6.975, 6.396], [7.037, 5.036, 14.24], [5.879, 5.505, 10.819], [6.135, 9.835, 6.326], [9.042, 6.365, 10.525], [0.512, 7.299, 9.162], [9.203, 4.84, 12.742], [0.296, 9.447, 7.924], [5.799, 5.492, 6.7], [5.649, 4.126, 11.625], [1.485, 9.556, 10.362], [1.864, 0.131, 20.792], [5.699, 8.885, 20.312], [6.867, 1.904, 16.515], [0.496, 0.135, 22.264], [4.323, 6.833, 18.395], [9.701, 1.88, 21.892], [1.864, 7.131, 20.79], [9.701, 8.879, 21.894], [1.569, 7.175, 18.717], [9.234, 10.391, 13.807], [7.174, 0.178, 18.715], [1.65, 1.842, 16.497], [5.744, 7.134, 22.271], [9.592, 8.591, 14.637], [8.556, 0.13, 22.32], [5.872, 5.519, 18.091], [2.976, 1.881, 20.508], [8.429, 3.26, 16.832], [1.641, 3.572, 18.573], [7.694, 5.197, 16.793], [0.497, 7.134, 22.265], [8.556, 3.631, 22.319], [4.448, 8.879, 21.896], [7.113, 7.131, 20.797], [4.097, 2.268, 17.2], [0.449, 5.387, 20.307], [0.856, 8.783, 17.897], [8.224, 1.881, 20.508], [6.33, 0.6, 14.003], [9.532, 8.008, 17.936], [5.758, 1.732, 18.191], [1.864, 3.631, 20.791], [4.576, 8.77, 18.556], [8.555, 7.13, 22.321], [5.744, 0.133, 22.269], [8.225, 5.382, 20.508], [3.893, 0.241, 15.179], [3.075, 0.504, 16.923], [8.227, 8.88, 20.508], [5.745, 3.633, 22.271], [4.448, 5.38, 21.897], [1.944, 5.672, 16.523], [10.337, 3.831, 16.375], [4.449, 1.88, 21.898], [7.942, 0.782, 15.1], [7.022, 7.153, 18.701], [0.45, 8.885, 20.308], [5.698, 5.386, 20.313], [2.98, 8.826, 17.175], [0.496, 3.632, 22.263], [3.304, 3.632, 22.319], [1.38, 0.197, 18.485], [6.552, 3.596, 18.598], [0.3, 2.064, 18.082], [4.257, 0.274, 18.594], [7.113, 0.13, 20.797], [8.211, 9.523, 15.992], [9.271, 3.346, 18.602], [4.187, 1.899, 13.175], [3.304, 0.13, 22.319], [3.57, 6.79, 16.32], [0.449, 1.886, 20.306], [2.977, 8.881, 20.504], [9.43, 1.397, 16.65], [9.7, 5.381, 21.893], [7.112, 3.631, 20.797], [5.698, 1.886, 20.313], [2.671, 3.772, 16.742], [4.346, 4.815, 16.953], [3.303, 7.131, 22.318], [7.697, 8.921, 17.829], [2.976, 5.381, 20.506], [2.945, 8.245, 12.594], [6.907, 9.403, 11.492], [8.443, 2.819, 14.364], [0.583, 2.029, 14.077], [5.826, 9.007, 17.148], [4.574, 9.787, 12.777], [4.752, 4.416, 12.951], [3.373, 7.239, 14.466], [10.423, 5.587, 17.984]]}, "run_times": ["melt and quench of 2 cells with the learned potential PET-MAD, 64 runs (153 atoms): 1,863 to 4,908 s each on 4 vCPUs (AMD EPYC, Intel Xeon).", "r²SCAN relaxation, 128 runs (153 atoms): 119 to 816 s each on 16 vCPUs (AMD EPYC, Intel Xeon).", "HSE06 single point, 4 runs (153 atoms): 329 to 444 s each on 16 vCPUs (AMD EPYC)."]}